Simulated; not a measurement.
{"series": "Ions by the loss of O from VOClₙ, in the gas", "what_changes": "the number of Cl ligands, n", "about": "These values are gathered from the members' own records, and the series may have further members that aren't given here. A pair of members is compared in the methods that have both. The methods disagree on it if two put it in opposite orders, each by more than any stated margin, and it's otherwise too close to tell if one is within that margin. Signs are counted likewise. A percentage is null where the mean size is within the margin. Agreement between methods doesn't show that they're right.", "quantities": [{"quantity": "the threshold at 0 K of dissociative attachment, with the electron on what is lost, in eV", "methods_and_checks": ["A threshold is the least energy that an electron has to bring for the parts at rest, with no barrier or resonance calculated, and a negative one means that the step gives out energy. Single points in PySCF, in a triple-zeta basis with diffuse functions (quadruple zeta for CCSD(T)), on ωB97X-D3(BJ) structures, with a shared spin–orbit shift and, unless the value is vertical, zero-point energy. A member may never have been made. Each ion has the lowest form that any start reached. Other isomers weren't searched for, and may lie lower. Thresholds of attachment aren't checked against measurements."], "members": [{"member": "e⁻ + VO → V + O⁻", "note": "The methods disagree on the spin of V: the sextet is lower in PBE0-D3(BJ) and r²SCAN-D4, by up to 0.53 eV. The relaxed V is taken as the quartet in every method. ωB97M-V is 0.52 eV from CCSD(T) for this value, so the main value is unsure. Its own record has more doubts.", "ωB97M-V": 4.58, "PBE0-D3(BJ)": 5.23, "r²SCAN-D4": 5.64, "B2GP-PLYP-D3(BJ)": 5.06, "CCSD(T)": 5.1}, {"member": "e⁻ + VOCl → VCl + O⁻", "note": "ωB97M-V is 0.57 eV from CCSD(T) for this value, so the main value is unsure. CCSD(T) is unsure, since its triples move it by 0.76 eV for this value.", "ωB97M-V": 4.84, "PBE0-D3(BJ)": 4.84, "r²SCAN-D4": 4.97, "B2GP-PLYP-D3(BJ)": 5.31, "CCSD(T)": 5.41}, {"member": "e⁻ + VOCl2 → VCl2 + O⁻", "note": "ωB97M-V is 0.68 eV from CCSD(T) for this value, so the main value is unsure. CCSD(T) is unsure, since its triples move it by 1.14 eV for this value.", "ωB97M-V": 4.0, "PBE0-D3(BJ)": 4.14, "r²SCAN-D4": 4.75, "B2GP-PLYP-D3(BJ)": 4.79, "CCSD(T)": 4.68}, {"member": "e⁻ + VOCl3 → VCl3 + O⁻", "note": "ωB97M-V is 1.04 eV from CCSD(T) for this value, so the main value is unsure. CCSD(T) is unsure, since its triples move it by 1.54 eV for this value.", "ωB97M-V": 3.59, "PBE0-D3(BJ)": 3.85, "r²SCAN-D4": 4.64, "B2GP-PLYP-D3(BJ)": 5.15, "CCSD(T)": 4.63}], "agreement": {"margin": 0.05, "all methods": {"on_each_member's_sign": {"agree": 4, "disagree": 0}, "on_each_pair's_order": {"agree": 3, "disagree": 3}}, "PBE0-D3(BJ) against ωB97M-V": {"on_each_member's_sign": {"agree": 4, "disagree": 0}, "on_each_pair's_order": {"agree": 5, "disagree": 1}, "mean_difference": 0.263, "mean_absolute_difference_as_percent_of_the_mean_size": 6.2, "mean_absolute_difference_in_changes_between_members_as_percent_of_their_mean_size": 47.8}, "r²SCAN-D4 against ωB97M-V": {"on_each_member's_sign": {"agree": 4, "disagree": 0}, "on_each_pair's_order": {"agree": 5, "disagree": 1}, "mean_difference": 0.747, "mean_absolute_difference_as_percent_of_the_mean_size": 17.6, "mean_absolute_difference_in_changes_between_members_as_percent_of_their_mean_size": 71.4}, "B2GP-PLYP-D3(BJ) against ωB97M-V": {"on_each_member's_sign": {"agree": 4, "disagree": 0}, "on_each_pair's_order": {"agree": 4, "disagree": 2}, "mean_difference": 0.825, "mean_absolute_difference_as_percent_of_the_mean_size": 19.4, "mean_absolute_difference_in_changes_between_members_as_percent_of_their_mean_size": 82.7}, "CCSD(T) against ωB97M-V": {"on_each_member's_sign": {"agree": 4, "disagree": 0}, "on_each_pair's_order": {"agree": 5, "disagree": 0, "too_close_to_tell": 1}, "mean_difference": 0.702, "mean_absolute_difference_as_percent_of_the_mean_size": 16.5, "mean_absolute_difference_in_changes_between_members_as_percent_of_their_mean_size": 38.6}}}, {"quantity": "the threshold at 0 K of dissociative ionisation, in eV", "methods_and_checks": ["A threshold is the least energy that an electron has to bring for the parts at rest, with no barrier or resonance calculated, and a negative one means that the step gives out energy. Single points in PySCF, in a triple-zeta basis with diffuse functions (quadruple zeta for CCSD(T)), on ωB97X-D3(BJ) structures, with a shared spin–orbit shift and, unless the value is vertical, zero-point energy. A member may never have been made. Each ion has the lowest form that any start reached. Other isomers weren't searched for, and may lie lower. The check that follows covers only the members that are marked as within it. On 16 measured thresholds of dissociative ionisation (of halomethanes, three hydrides and three carbonyls), ωB97M-V is off by a mean of 0.25 eV (2.1%), which passes the limit of 3% that was set beforehand, as do its trends."], "members": [{"member": "e⁻ + VO → V⁺ + O + 2 e⁻", "note": "ωB97M-V is 0.68 eV from CCSD(T) for this value, so the main value is unsure. CCSD(T) is unsure, since its triples move it by 1.03 eV for this value.", "ωB97M-V": 12.68, "PBE0-D3(BJ)": 12.96, "r²SCAN-D4": 13.5, "B2GP-PLYP-D3(BJ)": 13.12, "CCSD(T)": 13.35}, {"member": "e⁻ + VOCl → VCl⁺ + O + 2 e⁻", "note": "ωB97M-V is 0.45 eV from CCSD(T) for this value, so the main value is unsure. CCSD(T) is unsure, since its triples move it by 0.93 eV for this value.", "ωB97M-V": 13.7, "PBE0-D3(BJ)": 13.7, "r²SCAN-D4": 14.03, "B2GP-PLYP-D3(BJ)": 14.05, "CCSD(T)": 14.15}, {"member": "e⁻ + VOCl2 → VCl2⁺ + O + 2 e⁻", "note": "ωB97M-V is 0.54 eV from CCSD(T) for this value, so the main value is unsure. CCSD(T) is unsure, since its triples move it by 0.83 eV for this value.", "ωB97M-V": 14.61, "PBE0-D3(BJ)": 14.55, "r²SCAN-D4": 15.1, "B2GP-PLYP-D3(BJ)": 15.22, "CCSD(T)": 15.16}], "agreement": {"margin": 0.05, "all methods": {"on_each_member's_sign": {"agree": 3, "disagree": 0}, "on_each_pair's_order": {"agree": 3, "disagree": 0}}, "PBE0-D3(BJ) against ωB97M-V": {"on_each_member's_sign": {"agree": 3, "disagree": 0}, "on_each_pair's_order": {"agree": 3, "disagree": 0}, "mean_difference": 0.0733, "mean_absolute_difference_as_percent_of_the_mean_size": 0.8, "mean_absolute_difference_in_changes_between_members_as_percent_of_their_mean_size": 17.6}, "r²SCAN-D4 against ωB97M-V": {"on_each_member's_sign": {"agree": 3, "disagree": 0}, "on_each_pair's_order": {"agree": 3, "disagree": 0}, "mean_difference": 0.547, "mean_absolute_difference_as_percent_of_the_mean_size": 4.0, "mean_absolute_difference_in_changes_between_members_as_percent_of_their_mean_size": 25.4}, "B2GP-PLYP-D3(BJ) against ωB97M-V": {"on_each_member's_sign": {"agree": 3, "disagree": 0}, "on_each_pair's_order": {"agree": 3, "disagree": 0}, "mean_difference": 0.467, "mean_absolute_difference_as_percent_of_the_mean_size": 3.4, "mean_absolute_difference_in_changes_between_members_as_percent_of_their_mean_size": 13.5}, "CCSD(T) against ωB97M-V": {"on_each_member's_sign": {"agree": 3, "disagree": 0}, "on_each_pair's_order": {"agree": 3, "disagree": 0}, "mean_difference": 0.557, "mean_absolute_difference_as_percent_of_the_mean_size": 4.1, "mean_absolute_difference_in_changes_between_members_as_percent_of_their_mean_size": 11.4}}}, {"quantity": "the threshold at 0 K of dissociative attachment, with the electron on what remains, in eV", "methods_and_checks": ["A threshold is the least energy that an electron has to bring for the parts at rest, with no barrier or resonance calculated, and a negative one means that the step gives out energy. Single points in PySCF, in a triple-zeta basis with diffuse functions (quadruple zeta for CCSD(T)), on ωB97X-D3(BJ) structures, with a shared spin–orbit shift and, unless the value is vertical, zero-point energy. A member may never have been made. Each ion has the lowest form that any start reached. Other isomers weren't searched for, and may lie lower. Thresholds of attachment aren't checked against measurements."], "members": [{"member": "e⁻ + VO → V⁻ + O", "note": "ωB97M-V is 0.52 eV from CCSD(T) for this value, so the main value is unsure. CCSD(T) is unsure, since its triples move it by 0.76 eV for this value.", "ωB97M-V": 5.6, "PBE0-D3(BJ)": 5.8, "r²SCAN-D4": 6.22, "B2GP-PLYP-D3(BJ)": 6.11, "CCSD(T)": 6.12}, {"member": "e⁻ + VOCl → VCl⁻ + O", "note": "ωB97M-V is 0.37 eV from CCSD(T) for this value, so the main value is unsure. CCSD(T) is unsure, since its triples move it by 0.84 eV for this value.", "ωB97M-V": 5.14, "PBE0-D3(BJ)": 5.26, "r²SCAN-D4": 5.6, "B2GP-PLYP-D3(BJ)": 5.55, "CCSD(T)": 5.51}, {"member": "e⁻ + VOCl2 → VCl2⁻ + O", "note": "ωB97M-V is 0.74 eV from CCSD(T) for this value, so the main value is unsure. CCSD(T) is unsure, since its triples move it by 1.31 eV for this value.", "ωB97M-V": 3.91, "PBE0-D3(BJ)": 3.89, "r²SCAN-D4": 4.67, "B2GP-PLYP-D3(BJ)": 4.62, "CCSD(T)": 4.65}], "agreement": {"margin": 0.05, "all methods": {"on_each_member's_sign": {"agree": 3, "disagree": 0}, "on_each_pair's_order": {"agree": 3, "disagree": 0}}, "PBE0-D3(BJ) against ωB97M-V": {"on_each_member's_sign": {"agree": 3, "disagree": 0}, "on_each_pair's_order": {"agree": 3, "disagree": 0}, "mean_difference": 0.1, "mean_absolute_difference_as_percent_of_the_mean_size": 2.3, "mean_absolute_difference_in_changes_between_members_as_percent_of_their_mean_size": 13.0}, "r²SCAN-D4 against ωB97M-V": {"on_each_member's_sign": {"agree": 3, "disagree": 0}, "on_each_pair's_order": {"agree": 3, "disagree": 0}, "mean_difference": 0.613, "mean_absolute_difference_as_percent_of_the_mean_size": 12.6, "mean_absolute_difference_in_changes_between_members_as_percent_of_their_mean_size": 17.8}, "B2GP-PLYP-D3(BJ) against ωB97M-V": {"on_each_member's_sign": {"agree": 3, "disagree": 0}, "on_each_pair's_order": {"agree": 3, "disagree": 0}, "mean_difference": 0.543, "mean_absolute_difference_as_percent_of_the_mean_size": 11.1, "mean_absolute_difference_in_changes_between_members_as_percent_of_their_mean_size": 17.8}, "CCSD(T) against ωB97M-V": {"on_each_member's_sign": {"agree": 3, "disagree": 0}, "on_each_pair's_order": {"agree": 3, "disagree": 0}, "mean_difference": 0.543, "mean_absolute_difference_as_percent_of_the_mean_size": 11.1, "mean_absolute_difference_in_changes_between_members_as_percent_of_their_mean_size": 21.9}}}]}